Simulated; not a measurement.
{"formula": "CaZnF4", "space_group": "Cmc2_1", "property": "band gap under pressure", "method": {"name": "r²SCAN, from cells of slightly less and more volume with the shape and atoms relaxed, at 0 K", "program": "dft", "known_error": "In our tests of r²SCAN on nine mostly stiff crystals without moments, the gap's dE/d ln V was on average 1.0 eV from the measured one and its dE/dP 7 meV per GPa, though a soft crystal's error per GPa can be many times that."}, "notes": ["The remaining notes are on the crystal's structure and ground state.", "The gap of a halide in r²SCAN is typically 25 to 35% too narrow, by our tests."], "caution": "Some of these results are doubtful; see the notes after them.", "values": {"gap_slope_with_pressure_meV_per_GPa": 4.3, "gap_slope_with_log_volume_eV": -0.31, "least_direct_gap_slope_with_log_volume_eV": -2.51, "hydrostatic_bulk_modulus_GPa": 72.2}, "structure": {"cell": {"a": 3.881, "b": 14.765, "c": 5.358}, "sites": [["Ca", "4a", 0, 0.1755, 0], ["Zn", "4a", 0, 0.4172, 0.0588], ["F", "4a", 0, 0.0991, 0.6038], ["F", "4a", 0, 0.2931, 0.2745], ["F", "4a", 0, 0.3305, 0.771], ["F", "4a", 0, 0.4602, 0.4254]], "relaxed_in": "r²SCAN", "starting_structure": "a calculated one from the Alexandria database"}, "ground_state": {"method": "r²SCAN", "program": "dft", "energy_above_hull_meV_per_atom": 64, "band_gap_eV": 5.11, "magnetic_order": "none"}, "notes_on_the_results": {"notes": ["With 2% less and more volume (steps of 0.02 in ln V), and the shape and atoms relaxed, the pressure changes by +1.51 and −1.38 GPa, which is a bulk modulus of 72.2 GPa. Each 1% of volume changes a by 0.15%, b by 0.51% and c by 0.34%.", "The r²SCAN gap changes by +7 meV when squeezed and by −5 meV when stretched, so dE/d ln V is −0.31 eV and dE/dP is 4.3 meV per GPa.", "The least direct gap changes by +51 meV when squeezed and by −50 meV when stretched, so its dE/d ln V is −2.51 eV and its dE/dP is 34.7 meV per GPa.", "A slope of under 1 eV in the volume is within the method's error, so even its sign is unsure.", "The remaining notes are on the crystal's structure and ground state.", "Another structure of this formula, a measured one (COD 1529060) in space group I4_1/a, lies 52 meV per atom below the crystal."]}, "run_times": {"this_property": ["r²SCAN relaxation in a fixed cell, 6 runs (12 atoms, 288 k-points): from 11 s to 26 s (both of those: 5 steps) on 16 vCPUs, summing to 1.7 min.", "r²SCAN single point with band energies, 3 runs (12 atoms, bands at 51 k-points): from 19 s to 20 s (both of those: 72 k-points) on 4 vCPUs (Intel Xeon), summing to 58 s.", "Together these used 31 vCPU-minutes."]}}